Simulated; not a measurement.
{"formula": "RbIn(SeO3)2", "space_group": "Pnma", "property": "elastic stiffness", "method": {"name": "r²SCAN, from the stresses under strains of about 1% with the atoms relaxed, at 0 K", "program": "dft", "known_error": "In our tests of r²SCAN on semiconductors and insulators without moments, the bulk modulus was typically 6% from the measured one (167 crystals), and the shear modulus 4%, mostly too high (57)."}, "notes": ["The constants are the independent ones, in Voigt's notation, with x along a and y in the plane of a and b.", "The first three moduli are a polycrystal's, as Hill's means of Reuss's and Voigt's bounds, and they give the sound speeds and the Debye temperature. The hydrostatic bulk modulus is a single crystal's, in the limit of zero pressure. The minimum conductivity is Cahill's estimate of what vibrations alone would carry in the same solid fully disordered, at high temperature, and isn't the crystal's.", "An elastically stable crystal can still have unstable vibrations.", "The remaining notes are on the crystal's structure and ground state.", "The gap in r²SCAN is typically 20 to 30% too narrow, by our tests."], "caution": "Some of these results are doubtful; see the notes after them.", "structure": {"cell": {"a": 15.894, "b": 5.589, "c": 7.713}, "sites": [["Rb", "4c", 0.1102, 0.25, 0.079], ["In", "4c", 0.3713, 0.25, 0.1851], ["Se", "4c", 0.022, 0.25, 0.6191], ["Se", "4c", 0.2286, 0.25, 0.4985], ["O", "4c", 0.3334, 0.25, 0.4529], ["O", "4c", 0.4165, 0.25, 0.9181], ["O", "8d", 0.033, 0.0143, 0.7574], ["O", "8d", 0.2243, 0.0148, 0.6385]], "relaxed_in": "r²SCAN", "starting_structure": "a measured one from the Crystallography Open Database"}, "values": {"bulk_modulus_GPa": 35.7, "shear_modulus_GPa": 20.6, "young_modulus_GPa": 51.8, "poisson_ratio": 0.26, "elastically_stable": true, "elastic_constants_GPa": {"C11": 54.7, "C12": 32.1, "C13": 22.7, "C22": 133, "C23": 23.2, "C33": 31.8, "C44": 19.0, "C55": 25.9, "C66": 23.3}, "density_g_per_cm3": 4.4, "hydrostatic_bulk_modulus_GPa": 29.6, "bulk_modulus_bounds_GPa": [29.6, 41.8], "shear_modulus_bounds_GPa": [18.0, 23.1], "universal_anisotropy_index": 1.8, "bulk_over_shear_modulus": 1.73, "young_moduli_along_x_y_z_GPa": [36.4, 110, 21.5], "linear_compressibilities_along_x_y_z_per_TPa": [6.87, 1.41, 25.5], "longitudinal_sound_speed_km_per_s": 3.79, "transverse_sound_speed_km_per_s": 2.16, "mean_sound_speed_km_per_s": 2.4, "debye_temperature_K": 277, "minimum_lattice_thermal_conductivity_W_per_m_K": 0.68}, "ground_state": {"method": "r²SCAN", "program": "dft", "energy_above_hull_meV_per_atom": 0, "magnetic_order": "none"}, "notes_on_the_results": {"notes": ["The crystal is so anisotropic that its polycrystal's bulk modulus, and what follows from that, is only a rough guide."]}, "run_times": {"this_property": ["r²SCAN relaxation in a fixed cell for the elastic constants, 7 runs (40 atoms, 30 k-points): from 10 s (1 step) to 1.7 min (6 steps) on 16 vCPUs, summing to 7.6 min."]}}